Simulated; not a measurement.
{"formula": "MgZnO2", "space_group": "Pmc2_1", "property": "a dopant's or impurity's charge states, levels and formation energy", "of": {"defect": "P on Mg's site"}, "series": ["Guests on Mg's site in MgZnO2 (Pmc2_1)", "P on Mg's site in different crystals"], "results": {"r²SCAN": {"method": {"name": "r²SCAN supercell at one k-point, searched from several starting structures in PBEsol, corrected for its size, and set against HSE06's band edges, with the energies of the states that are stable or nearly so from a larger supercell of 160 atoms", "program": "VASP 6.6.1 for the supercells and the alignment of the band edges, and our DFT code for the host's permittivities, gap in HSE06 and competing phases, with our own scripts for the search, the relaxations and the size correction", "known_error": "As it's run here, against 16 measured levels of s and p elements on a site (12 in Si or Ge), this method was 0.09 eV off on average, or 7% of the gap (34% at worst), where guessing mid-gap is 31% off. That passed our mark. It gave no value for 2 more. The tests of the method as it's run here weren't blind: the calculation, and our rules for which values count, were refined after results on those cases had been seen, though nothing was fitted to them. Formation energies were checked only for 8 interstitial 3d metals in Si, and were 0.43 eV (16%) from measured ones on average, and mostly too low.", "formation_energies": "They are VASP's, all lowered by 0.21 eV, which is our DFT code's difference from it on single points at a charge of +3, each with its own elements. That is because VASP's PAW files here are lighter."}, "values": {"host_band_gap_in_HSE06_eV": 3.87, "stable_charges": [3, 1], "further_charges_may_be_stable": true, "transition_levels": [{"charges": "+3/+1", "above_valence_band_eV": 3.12, "below_conduction_band_eV": 0.75}], "formation_energy_with_fermi_level_at_valence_band_top_eV": {"+3": -6.12, "+2": -2.9, "+1": 0.12}, "formation_energy_with_fermi_level_in_mid_gap_eV": -0.32, "growth_for_these_energies": {"favours_the_defect": "most", "chemical_potentials_from_elements_at_0_K_eV": {"P": -1.41, "Mg": -2.66}, "in_equilibrium_with": ["the phases into which the crystal would decompose, in its place", "elemental Zn", "solid ZnO from the Materials Project", "solid Mg₃(PO₄)₂ from the Materials Project", "solid MgO from the Materials Project"]}}, "bader_charges": {"method": "Bader's partition of r²SCAN's density in our DFT code, on VASP's structures and spins, in units of e. They are usually much smaller than formal charges.", "by_the_cell's_charge": {"+3": {"guest": 3.87, "atom_that_it_replaces": 1.74, "nearest_neighbours": [{"element": "O", "count": 4, "mean_charge": -1.57, "in_the_perfect_crystal": -1.5}]}, "+1": {"guest": 2.31, "atom_that_it_replaces": 1.74, "nearest_neighbours": [{"element": "O", "count": 3, "mean_charge": -1.53, "in_the_perfect_crystal": -1.5}]}}}, "second_code": {"method": "Our DFT code repeated the stable states in r²SCAN as single points on VASP's structures and spins, with its own PAW files and its own energies of the elements. It then searched each for a lower electronic state, with the spin free and the atoms held. The structures, the band edges, any change in a larger supercell and any hydrogen-like estimate are taken from the first calculation, so those aren't checked.", "levels_above_valence_band": {"(+3/+1)": {"VASP_eV": 3.12, "dft_eV": 3.16, "difference_as_percent_of_the_gap": 1.0}}, "formation_energy_from_the_elements_in_mid_gap": {"dft_eV": 0.94, "difference_as_percent": -18.3}, "search_by_charge": {"+3": "It found no state more than 0.05 eV lower.", "+1": "It found no state more than 0.05 eV lower."}}}, "HSE06": {"method": {"name": "HSE06 supercell at one k-point, with the atoms relaxed from where r²SCAN left them after a search in PBEsol, and corrected for its size, with r²SCAN's changes of energy in a larger supercell of 160 atoms", "program": "Our DFT code, after the semilocal runs in VASP 6.6.1, with our own scripts for the search, the relaxations and the size correction", "known_error": "As it's run here, against 18 measured levels of s and p elements on a site (13 in Si or Ge), this method was 0.08 eV off on average, or 9% of the gap (36% at worst), and mostly too high, where guessing mid-gap is 32% off. That passed our mark. The tests of the method as it's run here weren't blind: the calculation, and our rules for which values count, were refined after results on those cases had been seen, though nothing was fitted to them."}, "values": {"host_band_gap_eV": 3.87, "stable_charges": null, "transition_levels": [{"charges": "+3/+2", "above_valence_band_eV": 3.11, "below_conduction_band_eV": 0.75, "doubt": "One of its states may have a widely spread carrier, so it is less sure"}, {"charges": "+2/+1", "above_valence_band_eV": 3.38, "below_conduction_band_eV": 0.48, "doubt": "One of its states may have a widely spread carrier, so it is less sure"}, {"charges": "+1/0", "above_valence_band_eV": null, "below_conduction_band_eV": null}]}}, "DD-RSH-CAM": {"method": {"name": "DD-RSH-CAM supercell at one k-point, with the atoms relaxed from where r²SCAN left them after a search in PBEsol, and corrected for its size, with r²SCAN's changes of energy in a larger supercell of 160 atoms", "program": "Our DFT code, after the semilocal runs in VASP 6.6.1, with our own scripts for the search, the relaxations and the size correction", "known_error": "As it's run here, against 16 measured levels of s and p elements on a site (13 in Si or Ge), this method was 0.10 eV off on average, or 10% of the gap (42% at worst), and mostly too high, where guessing mid-gap is 31% off. That passed our mark. It gave no value for 2 more. The tests of the method as it's run here weren't blind: the calculation, and our rules for which values count, were refined after results on those cases had been seen, though nothing was fitted to them."}, "values": {"stable_charges": null, "transition_levels": null}}}, "formation_energy_from_the_elements_in_mid_gap": {"about": "The guest comes from its element at 0 K, and any atom that it replaces returns to its own, so no compound limits their chemical potentials. The Fermi level is in the middle of HSE06's gap, and each method has its own lowest charge there. The elements have r²SCAN's structures and magnetic orders in each method, but for weak moments and moves worth under 0.05 eV, and any change that r²SCAN found in a larger supercell is added in each. Unless it's noted otherwise, the r²SCAN and rev-vdW-DF2 values are VASP's, shifted by our DFT code's difference from it on single points in r²SCAN. The HSE06 value comes from the same code and supercells as its levels, with no dispersion forces. The rev-vdW-DF2 value comes from single points in VASP on r²SCAN's structures and spins, at each charge within 0.5 eV of the lowest in r²SCAN. HSE06's and rev-vdW-DF2's formation energies haven't been checked against measurements. The shift of VASP's values is 0.21 eV downwards.", "r²SCAN": {"program": "VASP, shifted towards our DFT code", "charge": 3, "energy_eV": 0.94}, "HSE06": {"program": "our DFT code", "charge": 3, "energy_eV": 0.49, "by_charge_with_fermi_level_at_valence_band_top_eV": {"+3": -5.31, "+2": -2.19, "+1": 1.19}}, "rev-vdW-DF2": {"program": "VASP, shifted towards our DFT code", "charge": 3, "energy_eV": 1.08}, "agreement": {"on_the_sign": "they agree", "spread_eV": 0.59, "spread_as_percent_of_the_mean_size": 71}}, "explaining_quantities": {"about": "These are for the first supercell, and the charges that came out stable, except those whose energy is only an estimate. Each functional relaxes from the last one's structure, and stops once it's predicted to gain under 8 meV more (16 in r²SCAN, after its first step), so distances may be a few hundredths of an Å off its own minimum, or still the last one's. One k-point can split bonds that should be equal, by as much as 6% for a soft centre in a narrow gap, and so a splitting of that size doesn't show a real distortion. A guest's move off its site may be false too. Orbitals are Kohn–Sham ones at the supercell's one k-point, which misses the band edges, and count from that functional's own valence-band top with no correction for the cell's charge, so they aren't transition levels. The nearest atoms needn't all be bonded.", "host_band_edges_on_r²SCAN's_structure_with_the_mean_potentials_aligned": {"r²SCAN": {"valence_band_top_eV": 0.0, "conduction_band_bottom_eV": 2.66}, "HSE06": {"valence_band_top_eV": -0.92, "conduction_band_bottom_eV": 2.95}}, "host_static_permittivity_in_r²SCAN_principal_values": [6.5, 6.9, 7.7], "r²SCAN": {"moments_and_shares": "within VASP's atomic spheres", "nearest_atoms_of_the_replaced_atom_Å": {"O": [1.96, 1.96, 1.97, 1.97]}, "by_charge": {"+3": {"nearest_atoms_Å": {"O": [1.56, 1.56, 1.56, 1.56]}, "guest_off_its_site_Å": 0.06, "largest_move_of_a_host_atom_Å": 0.43, "the_cell's_moment_μB": 0, "highest_filled_orbital": {"eV": -0.25, "percent_on_the_guest": 0}, "lowest_empty_orbital": {"eV": 3.14, "percent_on_the_guest": 1}}, "+1": {"nearest_atoms_Å": {"O": [1.64, 1.66, 1.66, 2.96]}, "guest_off_its_site_Å": 0.09, "largest_move_of_a_host_atom_Å": 0.9, "the_cell's_moment_μB": 0, "highest_filled_orbital": {"eV": 0.99, "percent_on_the_guest": 25}, "lowest_empty_orbital": {"eV": 3.43, "percent_on_the_guest": 3}}}}, "HSE06": {"moments_and_shares": "Hirshfeld's and Voronoi's, in our DFT code", "nearest_atoms_of_the_replaced_atom_Å": {"O": [1.96, 1.96, 1.97, 1.98]}, "by_charge": {"+3": {"is_settled": false, "nearest_atoms_Å": {"O": [1.55, 1.56, 1.56, 1.56]}, "guest_off_its_site_Å": 0.06, "largest_move_of_a_host_atom_Å": 0.43, "the_cell's_moment_μB": 0, "highest_filled_orbital": {"eV": -0.26, "percent_on_the_guest": 0}, "lowest_empty_orbital": {"eV": 4.4, "percent_on_the_guest": 1}}, "+2": {"is_settled": false, "nearest_atoms_Å": {"O": [1.55, 1.56, 1.56, 1.56]}, "guest_off_its_site_Å": 0.06, "largest_move_of_a_host_atom_Å": 0.44, "the_cell's_moment_μB": 1, "moment_on_the_guest_μB": 0.02, "highest_filled_orbital": {"eV": 4.04, "percent_on_the_guest": 1}, "lowest_empty_orbital": {"eV": 4.39, "percent_on_the_guest": 1}}, "+1": {"is_settled": false, "nearest_atoms_Å": {"O": [1.63, 1.65, 1.65, 2.94]}, "guest_off_its_site_Å": 0.1, "largest_move_of_a_host_atom_Å": 0.89, "the_cell's_moment_μB": 0, "highest_filled_orbital": {"eV": 1.39, "percent_on_the_guest": 37}, "lowest_empty_orbital": {"eV": 4.67, "percent_on_the_guest": 2}}}}, "DD-RSH-CAM": {"moments_and_shares": "Hirshfeld's and Voronoi's, in our DFT code", "nearest_atoms_of_the_replaced_atom_Å": {"O": [1.96, 1.96, 1.96, 1.97]}, "by_charge": {"+3": {"is_settled": false, "nearest_atoms_Å": {"O": [1.54, 1.55, 1.55, 1.55]}, "guest_off_its_site_Å": 0.05, "largest_move_of_a_host_atom_Å": 0.44, "the_cell's_moment_μB": 0, "highest_filled_orbital": {"eV": -0.3, "percent_on_the_guest": 0}, "lowest_empty_orbital": {"eV": 6.26, "percent_on_the_guest": 1}}, "+2": {"is_settled": false, "nearest_atoms_Å": {"O": [1.54, 1.55, 1.55, 1.55]}, "guest_off_its_site_Å": 0.05, "largest_move_of_a_host_atom_Å": 0.44, "the_cell's_moment_μB": 1, "moment_on_the_guest_μB": 0.02, "highest_filled_orbital": {"eV": 5.05, "percent_on_the_guest": 1}, "lowest_empty_orbital": {"eV": 6.26, "percent_on_the_guest": 1}}, "+1": {"is_settled": false, "nearest_atoms_Å": {"O": [1.61, 1.62, 1.62, 3.01]}, "guest_off_its_site_Å": 0.13, "largest_move_of_a_host_atom_Å": 0.93, "the_cell's_moment_μB": 0, "highest_filled_orbital": {"eV": 1.93, "percent_on_the_guest": 43}, "lowest_empty_orbital": {"eV": 6.54, "percent_on_the_guest": 2}}}}}, "structure": {"host": {"relaxed_in": "r²SCAN", "relaxed_by": "our DFT code", "cell": {"a": 3.265, "b": 5.614, "c": 5.153}, "sites": [["Mg", "2a", 0, 0.1706, 0], ["Zn", "2b", 0.5, 0.333, 0.5002], ["O", "2a", 0, 0.1638, 0.6163], ["O", "2b", 0.5, 0.3324, 0.1146]], "starting_structure": "an ordered model of a disordered alloy, made by putting other elements into a structure from the Materials Project or the Crystallography Open Database and relaxing it with the learned potential PET-OMat"}, "defect_in_r²SCAN": {"supercell_vectors_Å": [[-6.529, 5.614, 5.153], [-6.529, 5.614, -5.153], [-6.529, -5.614, 5.153]], "the_16_nearest_atoms_from_the_guest_by_charge_Å": {"+3": [["O", -0.01, -1.45, 0.56], ["O", -0.01, -0.05, -1.56], ["O", 1.28, 0.74, 0.49], ["O", -1.29, 0.73, 0.48], ["Mg", -0.01, -1.93, -2.51], ["Mg", -0.01, -1.85, 2.63], ["O", -0.01, 0.0, 3.24], ["Mg", 3.25, 0.01, 0.03], ["Mg", -3.27, 0.01, 0.03], ["Zn", 1.76, 1.02, -2.57], ["Zn", -1.78, 1.03, -2.58], ["Zn", 1.61, 0.95, 2.78], ["Zn", 1.59, 2.95, 0.01], ["Zn", -1.6, 2.95, 0.01], ["Zn", -1.63, 0.95, 2.78], ["Zn", 1.8, -2.86, -0.02]], "+1": [["O", 0.0, -1.49, 0.7], ["O", 1.32, 0.79, 0.62], ["O", -1.32, 0.79, 0.62], ["O", 0.0, 0.03, -2.96], ["Mg", -3.19, 0.05, -0.06], ["Mg", 3.19, 0.05, -0.06], ["Zn", -1.66, -2.78, -0.08], ["Zn", 1.67, -2.78, -0.08], ["Zn", -1.58, 2.85, -0.08], ["Zn", 1.59, 2.85, -0.08], ["Mg", 0.0, -1.81, 2.75], ["O", 0.0, 0.04, 3.32], ["Zn", 1.61, 0.95, 2.77], ["Zn", -1.6, 0.95, 2.77], ["Mg", 0.0, -1.88, -2.79], ["Zn", -1.65, 0.98, -2.77]]}}}, "notes": {"on all the methods": ["Charges from +3 to +1 were calculated, in a supercell of 64 atoms whose images lie 10.0 Å apart. There, at one mean-value k-point, away from Γ, VASP relaxed 53 defect structures with PBEsol, and then, with r²SCAN, the best at each charge that the defect held. A relaxation stops, often at its first step in the second functional, once it is predicted to gain under 4 meV more in the first or 8 meV in the second (16 after its first step), and that gain is counted. One that runs out of steps may have up to 50 meV left. The size correction (after Kumagai and Oba) uses a static permittivity of 6.5 to 7.7 by axis. Of the structures in PBEsol, 36 began from random distortions, at charges of +3, +2 and +1. Where PBEsol left other forms near the best there, the lowest few were relaxed in r²SCAN too. Last, four in PBEsol began from the best structure of a nearby charge. That stage found no clearly lower state that is counted.", "Every value leaves out spin–orbit coupling, which in r²SCAN hardly changes the host's gap.", "The host was relaxed with its symmetry kept. On a coarser k-mesh that both codes took, VASP's gap with the supercell's PAW files differs from our DFT code's in HSE06 by −0.040 eV (−1.0%), and in DD-RSH-CAM by −0.059 eV (−1.0%). The conduction-band bottom is set by our DFT code's gap, so depths below it from VASP's cells would change by as much against VASP's own.", "DD-RSH-CAM's share of exact exchange comes from the electronic permittivity in r²SCAN, and wasn't made self-consistent. Fitted to the screening in the random-phase approximation on r²SCAN's bands, its inverse range is 1.39 Å⁻¹.", "The search can still miss a lower structure. In 91 settled defects of a random sample, twelve further random starting structures at each charge that they held lowered the least energy at some Fermi level by over 0.1 eV in 11, in r²SCAN's first supercell. The median of those falls was 0.4 eV (17% of the gap), and the largest 1.9 eV. Counting unstable charges too, 27 of 424 states fell by over 0.1 eV. This record's values include no such further random structures.", "To scale any error here, 0.1 eV is 2.6% of this crystal's gap in HSE06. The tests and other runs of ours that the methods' notes cite mostly used earlier builds of the programs."], "on r²SCAN": ["Aligned by the mean electrostatic potential, HSE06's valence-band top lies 0.92 eV below r²SCAN's, and its conduction-band bottom 0.29 eV above r²SCAN's, whose gap is 2.66 eV with the supercell's settings. Unless it is said below, a deep level stays put while those edges move, so its depth changes by that edge's shift.", "With r²SCAN, VASP also relaxed the states that are stable or nearly so in a larger supercell, of 160 atoms whose images lie 13.1 Å apart, and corrected them likewise. That changed their energies by −0.15 eV at +3, −0.18 eV at +2 and +0.16 eV at +1. The results include those changes, while the structures are the first cell's. Any other charge takes the change of the nearest one that was repeated. Counting from the valence-band top, the first cell alone gave (+3/+1) at 2.96 eV; (+1/0) shallow, about 0.084 eV from the conduction-band bottom by a hydrogen-like model. Not all of that is settled. A still larger cell might move (+3/+1) and the formation energy by up to as much again, either way.", "The level (+3/+1) takes more than one electron at once, but there the charge +2 lies 0.10 eV higher, so near that a negative U isn't shown.", "At a charge of +3, it has 4 O at 1.56 Å, where Mg had 4 O at 1.97 Å. At a charge of +1, it has 3 O at 1.65 Å, where Mg had 4 O at 1.97 Å (of which 1 O is now 2.96 Å away), and one O atom has moved 0.9 Å away from the defect's site.", "These energies put the crystal 51 meV per atom above its competing phases of other formulas, so it is taken as level with them, which narrows the chemical potentials' range or fixes them.", "The following capture's numbers are only for information, and aren't settled, since a carrier has a wide orbital, which so small a cell confines. At a charge of +1 the defect can capture a hole from the valence-band top, which frees 3.02 eV. The atoms then move, by 6.9 amu^½ Å in mass-weighted distance. Any error in HSE06's gap passes into these energies. This capture is at the level (+2/+1), 3.02 eV above the valence-band top and 0.85 eV below the conduction-band bottom. That isn't among the levels above, since the state at a charge of +2 misses being stable by 0.10 eV where it comes nearest. In that state, with one unpaired electron, it has 4 O at 1.56 Å, where Mg had 4 O at 1.97 Å.", "No run was made at a negative charge, since the search stops where PBEsol shows no level of the defect's own for more electrons, so such a state isn't ruled out.", "No charge more negative than +1 was calculated. The defect may rearrange again to take more carriers, so which of those are stable isn't known.", "These numbers aren't settled, and are only for information. With the Fermi level at the valence-band top, the formation energy came out at 3.90 eV at a charge of 0. Counted from the valence-band top, the runs put the level (+1/0) at 3.78 eV.", "O₂ is taken as no richer than at 1000 K and 1 bar, and all else is at 0 K. With the Fermi level less than 2.04 eV above the valence-band top its energy is below zero, so it would form until it had pushed the Fermi level back. No growth is in equilibrium with so unstable a crystal. ", "The size correction reaches 2.9 eV in the first supercell, so the energy at a charge of +3 and +2 is less sure. HSE06 often makes so wide a gap too narrow, by a few tenths of an eV or, in the widest, by over 2 eV, so levels may lie further from one edge or both than is given, and one just inside the true gap may be missed. The edges' error also passes into the formation energies of charged states, and of those with a shallow or localised carrier.", "The chemical potentials rest on energies at 0 K in r²SCAN, by our DFT code, of the elements, the host and any competing phases, each relaxed within its symmetry and searched for lower magnetic states in small cells. Those phases were picked from lists of known and predicted crystals by earlier calculations and learned potentials' estimates, so one may have been missed. Unmeasured cells that seem to be only the host with a little of the guest weren't counted.", "Only the nearest neighbours are listed, so longer bonds may be left out."], "on HSE06": ["Our DFT code then relaxed the perfect cell and three of the defect's structures in HSE06, on the same lattice. The perfect cell's atoms moved by up to 0.01 Å, which gained 0.01 eV, and the defect's structures were given the same moves beforehand. The valence-band top and the gap of 3.87 eV are HSE06's by our DFT code for the crystal's own cell, whose atoms were relaxed likewise, but on a k-mesh and with its symmetry kept. That hardly changed the gap.", "The study in r²SCAN has these doubts. No charge more negative than +1 was calculated. The defect may rearrange again to take more carriers, so which of those are stable isn't known. The hybrid started only from its structures, so a level beside a charge of 0 isn't settled here either.", "At each structure's end our DFT code searched for a lower electronic state, with the net spin free. The atoms were held in that search, so it can miss a state that is lower only once they have moved. For the states that count it found none more than 0.03 eV lower.", "With r²SCAN, VASP also relaxed the states that are stable or nearly so in a larger supercell, of 160 atoms whose images lie 13.1 Å apart, and corrected them likewise. That changed their energies by −0.15 eV at +3, −0.18 eV at +2 and +0.16 eV at +1. HSE06 wasn't run in that cell, and its energies at those charges are given the same changes. A still larger cell might move a level by up to as much again, either way. Any other charge takes the change of the nearest one that was repeated.", "As the Fermi level rises through the gap, the defect's charge seems to go from +3 to +2, then +1, then 0. (+3/+2) lies 3.11 eV above the valence-band top and 0.75 eV below the conduction-band bottom. (+2/+1) lies 3.38 eV above the valence-band top and 0.48 eV below the conduction-band bottom. (+1/0) is shallow: no supercell had that charge, and a hydrogen-like model with a calculated band mass of 0.3 free-electron masses binds it by roughly 0.084 eV. No negative state was found to be stable in the gap.", "Counting from the valence-band top, the study from r²SCAN's energies, in the same gap, has (+3/+1) at 3.12 eV; (+1/0) shallow, about 0.084 eV from the conduction-band bottom by a hydrogen-like model. Not all of that study's levels are settled.", "At a charge of +3, it has 4 O at 1.56 Å, where Mg had 4 O at 1.97 Å. At a charge of +2, with one unpaired electron, it has 4 O at 1.56 Å, where Mg had 4 O at 1.97 Å. At a charge of +1, it has 3 O at 1.64 Å, where Mg had 4 O at 1.97 Å (of which 1 O is now 2.94 Å away), and one O atom has moved 0.9 Å away from the defect's site.", "The defect's own relaxation in HSE06 gained 0.02 eV at +3, 0.02 eV at +2 and 0.03 eV at +1. At a charge of +2 a carrier has a wide orbital, which in so small a cell gains up to 0.17 eV too much by exchange with itself, so it may be bound that much less.", "The following capture's numbers are only for information, and aren't settled, since a carrier has a wide orbital, which so small a cell confines. At a charge of +2 the defect can capture a hole from the valence-band top, which frees 3.11 eV. The atoms then move, by 0.4 amu^½ Å in mass-weighted distance, and give 0.25 eV to phonons, so the emission peaks at 2.87 eV. Of that relaxation, 0.24 eV is the correction for the cell's size, mostly for the ions' polarisation beyond it. The motion and its forces are only those within the cell. They relax too little within the cell for the phonons' energy to be told from noise, but by a classical estimate the band is 0.27 eV wide at half its height at 300 K. As it came, that energy is 56 meV, for a Huang–Rhys factor of 4.4, which is only for information. The two states' parabolas cross 8.4 eV up, which is the classical barrier to capture without light. Any error in HSE06's gap passes into these energies.", "No run was made at a charge of 0, so a deeper state there isn't ruled out. No run was made at a negative charge, since the search stops where PBEsol shows no level of the defect's own for more electrons, so such a state isn't ruled out.", "HSE06 often makes so wide a gap too narrow, by a few tenths of an eV or, in the widest, by over 2 eV, so levels may lie further from one edge or both than is given, and one just inside the true gap may be missed.", "Only the nearest neighbours are listed, so longer bonds may be left out."], "on DD-RSH-CAM": ["Our DFT code then relaxed the perfect cell and three of the defect's structures in DD-RSH-CAM, on the same lattice. The perfect cell's atoms moved by up to 0.01 Å, which gained 0.01 eV, and the defect's structures were given the same moves beforehand. The valence-band top and the gap of 5.73 eV are DD-RSH-CAM's by our DFT code for the crystal's own cell, whose atoms were relaxed likewise, but on a k-mesh and with its symmetry kept. That widened the gap by 0.01 eV. DD-RSH-CAM's share of exact exchange falls from 100% at short range to 30% at long range, which is the inverse of the crystal's electronic permittivity, and is half way between at 0.3 Å.", "At each structure's end our DFT code searched for a lower electronic state, with the net spin free. The atoms were held in that search, so it can miss a state that is lower only once they have moved. For the states that count it found none more than 0.03 eV lower.", "With r²SCAN, VASP also relaxed the states that are stable or nearly so in a larger supercell, of 160 atoms whose images lie 13.1 Å apart, and corrected them likewise. That changed their energies by −0.15 eV at +3, −0.18 eV at +2 and +0.16 eV at +1. DD-RSH-CAM wasn't run in that cell, and its energies at those charges are given the same changes. A still larger cell might move a level by up to as much again, either way. Any other charge takes the change of the nearest one that was repeated.", "Its levels in DD-RSH-CAM aren't settled, since at a charge of +2 a carrier has a wide orbital, which in so small a cell gains up to 0.6 eV too much by exchange with itself.", "Counting from the valence-band top, the study from r²SCAN's energies, in HSE06's gap of 3.9 eV, has (+3/+1) at 3.12 eV; (+1/0) shallow, about 0.084 eV from the conduction-band bottom by a hydrogen-like model. That puts (+3/+1) 0.75 eV below HSE06's conduction-band bottom. Not all of that study's levels are settled.", "These further numbers aren't settled. By DD-RSH-CAM's own states, at +3, +2 and +1, (+3/+2) lies 1.19 eV below the conduction-band bottom, and (+2/+1) lies 0.85 eV below the conduction-band bottom. The energy of so spread an electron depends on the cell. At its one k-point, the perfect crystal's lowest empty level lies 0.90 eV above the conduction-band bottom, and the electron gains up to 0.57 eV by exchange with itself."]}, "run_times": ["HSE06 single point, with a search for lower states, in our DFT code, 2 runs (64 atoms): 159 to 176 s each on 8 vCPUs (AMD EPYC, Intel Xeon).", "HSE06 relaxation, with a search for lower states, in our DFT code, 4 runs (64 atoms): 133 to 1,230 s each on 8 vCPUs (AMD EPYC, Intel Xeon).", "HSE06 band edges of the host in our DFT code (8 atoms): 12 s on 16 vCPUs (AMD EPYC).", "HSE06 relaxation of the host's own cell in our DFT code (8 atoms): 16 s on 8 vCPUs (AMD EPYC).", "HSE06 band edges of the host in our DFT code (8 atoms): 24 s on 8 vCPUs (AMD EPYC).", "DD-RSH-CAM single point, with a search for lower states, in our DFT code (64 atoms): 240 s on 8 vCPUs (AMD EPYC).", "DD-RSH-CAM relaxation, with a search for lower states, in our DFT code, 4 runs (64 atoms): 191 to 1,404 s each on 8 vCPUs (AMD EPYC, Intel Xeon).", "DD-RSH-CAM band edges of the host in our DFT code (8 atoms): 14 s on 16 vCPUs (AMD EPYC).", "DD-RSH-CAM relaxation of the host's own cell in our DFT code (8 atoms): 81 s on 8 vCPUs (Intel Xeon).", "DD-RSH-CAM band edges of the host in our DFT code (8 atoms): 54 s on 8 vCPUs (Intel Xeon).", "HSE06 single point of a reference in our DFT code, 2 runs (2 to 4 atoms): 20 to 24 s each on 8 vCPUs (AMD EPYC).", "r²SCAN single point, with a search for lower states, in our DFT code, 3 runs (64 atoms): 29 to 32 s each on 8 vCPUs (AMD EPYC).", "r²SCAN single point of a reference in our DFT code, 2 runs (2 to 4 atoms): 3 to 4 s each on 8 vCPUs (AMD EPYC)."]}